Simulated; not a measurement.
{"formula": "MoPt6Au", "space_group": "P4/mmm", "property": "Bader charges", "method": {"name": "r²SCAN, with Bader's analysis of the density", "program": "our DFT code", "known_error": "In our tests on over 100 crystals, our DFT code's and VASP's mean charges of an element differed by 0.01 e in the median, and by about 0.3 e at most, in perchlorates, where our DFT code's match a calculation with all the electrons."}, "notes": ["Sites are numbered by element in the order of the structure's list, and are given only where an element's atoms differ by 0.05 e or more.", "A Bader charge is not an oxidation state: in a salt it's usually smaller, and in an alloy it also counts how the atoms share the space.", "Our own script averages the atoms' charges, and gives any maximum of the density on a bond between two like atoms of a non-metal or metalloid to those atoms.", "Electrons between the atoms, as in an electride, count as an atom's unless the density has a maximum there.", "The values leave out spin–orbit coupling."], "caution": "The crystal's structure or ground state is in some doubt; see the notes after the results.", "structure": {"cell": {"a": 3.959, "c": 7.916}, "sites": [["Mo", "1a", 0, 0, 0], ["Pt", "1c", 0.5, 0.5, 0], ["Pt", "1d", 0.5, 0.5, 0.5], ["Pt", "4i", 0, 0.5, 0.2383], ["Au", "1b", 0, 0, 0.5]], "relaxed_in": "r²SCAN", "starting_structure": "a calculated one from the Alexandria database"}, "values": {"mean_charges_e": {"Mo": 1.34, "Pt": -0.22, "Au": -0.02}, "charges_of_unlike_sites_e": {"Pt1": -0.32, "Pt2": -0.08, "Pt3": -0.23}, "mean_basin_volumes_Å3": {"Mo": 11.9, "Pt": 16.0, "Au": 16.1}}, "ground_state": {"method": "r²SCAN", "program": "our DFT code", "energy_above_hull_meV_per_atom": 27, "magnetic_order": "antiferromagnetic", "kind_of_order_is_decided_in_this_method": false}, "notes_on_the_results": {"notes": ["The remaining notes are on the crystal's structure and ground state.", "The magnetic order is undecided, since the lowest states are too close to rank with confidence. DFT often gives a metal weak moments that the real one lacks, so this one's may not be real."]}, "run_times": {"this_property": ["Our DFT code, r²SCAN single point with Bader charges (16 atoms, 392 k-points, spin-polarised): 44 s on 16 vCPUs (AMD EPYC)."]}}